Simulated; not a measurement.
{"formula": "SnSbS2Br", "space_group": "P2_1/m", "property": "spin–orbit splittings at the band edges", "method": {"name": "r²SCAN with spin–orbit coupling", "program": "dft", "known_error": "In our tests on 11 semiconductors with no atom heavier than tellurium, r²SCAN's split-off energies were typically 5% under the measured ones (in Carrier and Wei, arXiv:cond-mat/0403409), while its gaps are usually too narrow, and its spin splittings have had only one test against measurement (Sakano et al., arXiv:1205.3005)."}, "notes": ["The bands, and so the gap, were made self-consistent with spin–orbit coupling, with no atom moved.", "The crystal has an inversion, which with time reversal keeps every level twofold, so no band's spins are split.", "Coordinates of k are in the reciprocal axes of the conventional cell.", "The remaining notes are on the crystal's structure and ground state.", "The gap in r²SCAN+rVV10 is typically 20 to 30% too narrow, by our tests."], "values": {"r²SCAN_gap_without_the_coupling_eV": 1.35, "r²SCAN_gap_with_the_coupling_eV": 1.31, "valence_top_at": "near k = (0, 0.12, 0.01)", "conduction_bottom_at": "zone-boundary point k = (0.5, 0, −0.5)", "valence_spin_splitting_meV": 0, "valence_spin_splitting_coefficient_α_eV_Å": 0, "conduction_spin_splitting_meV": 0, "conduction_spin_splitting_coefficient_α_eV_Å": 0}, "structure": {"cell": {"a": 7.915, "b": 3.899, "c": 10.1, "beta": 104.58}, "sites": [["Sn", "2e", 0.2187, 0.25, 0.0127], ["Sb", "2e", 0.7168, 0.25, 0.5401], ["S", "2e", 0.4357, 0.25, 0.3534], ["S", "2e", 0.8945, 0.25, 0.8593], ["Br", "2e", 0.1867, 0.25, 0.6443]], "relaxed_in": "r²SCAN+rVV10", "starting_structure": "a calculated one from the Alexandria database"}, "ground_state": {"method": "r²SCAN+rVV10", "program": "dft", "energy_above_hull_meV_per_atom": 77, "magnetic_order": "none"}, "notes_on_the_results": {"notes": ["Without the coupling, neither edge is a threefold level that lies clear of the other bands, so no split-off energy is given."]}, "run_times": {"this_property": ["r²SCAN single point, 2 runs (10 atoms): 13 s (30 k-points) and 28 s (120 k-points) on 4 vCPUs (Intel Xeon).", "r²SCAN single point with band energies (10 atoms, 30 k-points, bands at 89 k-points): 14 s on 16 vCPUs (Intel Xeon).", "r²SCAN single point with band energies (10 atoms, 30 k-points, bands at 14 k-points): 21 s on 4 vCPUs (Intel Xeon).", "r²SCAN+SOC single point with band energies (10 atoms, 30 k-points, with a search for the band edges over many further k-points): 28 s on 16 vCPUs (Intel Xeon).", "Together these used 15 vCPU-minutes."]}}